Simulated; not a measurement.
{"formula": "TlPbDyBr6", "space_group": "P-31c", "property": "Bader charges", "method": {"name": "r²SCAN+rVV10, with Bader's analysis of the density", "program": "our DFT code", "known_error": "In our tests on ten compounds of lanthanides with 4f in the core, our DFT code's charge on the lanthanide was 0.03 to 0.08 e higher than VASP's, and no other element's differed by more."}, "notes": ["A Bader charge is not an oxidation state: in a salt it's usually smaller, and in an alloy it also counts how the atoms share the space.", "Our own script averages the atoms' charges, and gives any maximum of the density on a bond between two like atoms of a non-metal or metalloid to those atoms.", "The values leave out spin–orbit coupling.", "The remaining notes are on the crystal's structure and ground state.", "Dy is calculated as trivalent, with its 4f electrons held in the core, so their moment and levels are left out. Its PAW file is pslibrary's, regenerated with an added f projector that was set by agreement with VASP.", "The gap in r²SCAN+rVV10 is usually too narrow, but the 4f levels that are left out, above all Pr's and Tb's, can really lie inside a wide gap, and make the real one narrower still.", "With spin–orbit coupling a gap in r²SCAN+rVV10 is usually too narrow, so it needn't be nearer the real one than the gap without.", "The ground state's values with spin–orbit coupling are our DFT code's without it, plus the changes that VASP finds in r²SCAN, since our DFT code can't add it with our PAW files that hold 4f electrons in the core."], "caution": "The crystal's structure or ground state is in some doubt; see the notes after the results.", "values": {"mean_charges_e": {"Tl": 0.73, "Pb": 1.22, "Dy": 2.03, "Br": -0.66}, "mean_basin_volumes_Å3": {"Tl": 33.2, "Pb": 25.4, "Dy": 16.0, "Br": 41.4}}, "structure": {"cell": {"a": 7.552, "c": 13.43}, "sites": [["Tl", "2b", 0, 0, 0], ["Pb", "2c", "1/3", "2/3", 0.25], ["Dy", "2d", "2/3", "1/3", 0.25], ["Br", "12i", 0.0225, 0.3784, 0.6284]], "relaxed_in": "r²SCAN+rVV10", "starting_structure": "a calculated one from the Alexandria database"}, "ground_state": {"method": "r²SCAN+rVV10", "program": "our DFT code", "energy_above_hull_meV_per_atom": 30, "magnetic_order_without_4f_moments": "none"}, "notes_on_the_results": {"notes": ["The basins leave out 3% of the cell, where the density is under 0.001 electrons per bohr³.", "The remaining notes are on the crystal's structure and ground state.", "The ground state's band edges weren't searched for again with spin–orbit coupling, so its gap with that may be too wide."]}, "run_times": {"this_property": ["Our DFT code, r²SCAN+rVV10 single point with Bader charges (18 atoms, 75 k-points): 19 s on 16 vCPUs (Intel Xeon)."]}}